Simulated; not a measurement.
{"formula": "Mg2Ni5GeB2", "space_group": "P4/mbm", "property": "plasma frequency and Fermi velocity", "method": {"name": "r²SCAN", "program": "The DFT code and BoltzTraP2 26.3.1", "known_error": "In our tests on 28 metals, its plasma frequencies missed the measured ones by 13% in the median and were mostly too high, most of all in the magnets Fe and FeSn, at 1.7 and 2.6 times the measured."}, "notes": ["BoltzTraP2 interpolated the bands from 644 irreducible k-points. The sums over the Fermi surface are at 300 K, without spin–orbit coupling. The plasma frequency is Drude's, unscreened. All electrons are taken to have one mean free path λ, which isn't calculated. Correlations that make electrons heavier are left out."], "structure": {"cell": {"a": 8.64, "c": 2.924}, "sites": [["Mg", "4g", 0.1763, 0.6763, 0], ["Ni", "2c", 0, 0.5, 0.5], ["Ni", "8j", 0.0687, 0.2214, 0.5], ["Ge", "2a", 0, 0, 0], ["B", "4g", 0.3798, 0.8798, 0]], "relaxed_in": "r²SCAN", "starting_structure": "a calculated one from the Alexandria database"}, "values": {"plasma_frequency_eV": 4.13, "rms_fermi_velocity_1e5_m_per_s": 3.79, "resistivity_times_mean_free_path_1e-16_ohm_m2": 12.0, "lowest_plasma_frequency_eV": 3.21, "highest_plasma_frequency_eV": 5.52, "resistivity_times_mean_free_path_along_best_axis_1e-16_ohm_m2": 7.72, "resistivity_times_mean_free_path_along_worst_axis_1e-16_ohm_m2": 16.7}, "ground_state": {"method": "r²SCAN", "program": "dft", "energy_above_hull_meV_per_atom": 45, "magnetic_order": "none"}, "notes_on_the_results": {"notes": ["The plasma frequency is 3.21 eV in the ab plane and 5.52 along c, with a root mean square of 4.13. On their own k-mesh, these sums have 0.50 states per eV and atom at the Fermi level.", "The resistivity times λ is 16.7 × 10⁻¹⁶ Ω m² in the ab plane and 7.72 along c, with a harmonic mean of 12.0."]}, "run_times": {"this_property": ["r²SCAN single point with band energies, 7 runs (20 atoms, 224 k-points): from 19 s (bands at 50 k-points) to 71 s (bands at 320 k-points) on 16 vCPUs (Intel Xeon), summing to 5.0 min.", "BoltzTraP2, band interpolation and Boltzmann transport, 4 runs (20 atoms, 9 bands): from 4 s (50 irreducible k-points) to 5 s (644 irreducible k-points) on 4 vCPUs (AMD EPYC), summing to 17 s.", "Together these used 81 vCPU-minutes."]}}